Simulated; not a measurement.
{"formula": "AgFeCr4Se8", "space_group": "F-43m", "property": "relaxed structure and formation energy", "method": {"name": "r²SCAN", "program": "dft", "known_error": "On compounds other than oxides and halides in our tests, it missed measured formation enthalpies by 0.06 eV per atom and volumes by 1.6% on average. Its competing phases and elements may have used one too. Put on one zero, their energies agreed within 0.13 meV per atom in nine of ten, but about one magnetic run in fifty ended in another state."}, "notes": ["A learned potential took the relaxation's first steps, and DFT finished it. No distortion of lower symmetry was looked for, except any that an order of spins or orbitals brings, so the crystal may be unstable against one.", "The hull is built from a list of measured and predicted phases of these elements, in the same method. Most of those were relaxed by a learned potential and then loosely by DFT, which in a few left the potential's cell as it was.", "In our tests the cohesive energies of 22 transition metals missed by 0.4 eV per atom on average, and a compound carries its elements' errors in proportion.", "A label such as Se1 counts that element's sites, in the structure's order.", "Our list of phases has no other structure of this formula, so none was compared.", "r²SCAN's large moments can open a gap in a chalcogenide or pnictide of Fe, Co or Ni that is really a metal, as FeSe is, though a real gap may also be over twice as wide.", "r²SCAN can choose the wrong magnetic order, or give one to a crystal that really has none."], "values": {"formation_energy_eV_per_atom": -0.705, "energy_above_hull_meV_per_atom": 0, "cohesive_energy_eV_per_atom": 3.68, "band_gap_eV": 0.21, "gap_is_direct": false, "least_direct_gap_eV": 0.7, "density_g_per_cm3": 5.6, "volume_Å3_per_atom": 21.27, "magnetic_order": "ferrimagnetic", "kind_of_order_is_decided_in_this_method": true, "net_moment_μB_per_formula_unit": 7.0, "dimensions_of_bonding": 3, "is_polar": false, "nearest_neighbours_Å": {"Fe–Se": 2.43, "Cr–Se": 2.49, "Ag–Se": 2.55}, "neighbours": {"Ag": "4 Se at 2.55 Å [AgSe₄ tetrahedron]", "Fe": "4 Se at 2.43 Å [FeSe₄ tetrahedron]", "Cr": "6 Se (3 at 2.49 and 3 at 2.59 Å) [CrSe₆ octahedron, angles 84 to 95°]", "Se1": "1 Fe at 2.43 Å and 3 Cr at 2.59 Å", "Se2": "3 Cr at 2.49 Å and 1 Ag at 2.55 Å"}, "shortest_distances_of_other_pairs_Å": {"Cr–Cr": 3.69}, "lowest_mixture_of_other_formulas": [{"formula": "Cr2Se3", "space_group": "R-3", "share_of_atoms": 0.714, "formation_energy_eV_per_atom": -0.834, "structure_is_from": "the Materials Project"}, {"formula": "AgFeSe2", "space_group": "Ibam", "share_of_atoms": 0.286, "formation_energy_eV_per_atom": -0.327, "structure_is_from": "our own calculations"}], "energy_above_that_mixture_meV_per_atom": -16}, "structure": {"cell": {"a": 10.6}, "sites": [["Ag", "4a", 0, 0, 0], ["Fe", "4c", 0.25, 0.25, 0.25], ["Cr", "16e", 0.6268, 0.6268, 0.6268], ["Se", "16e", 0.3826, 0.3826, 0.3826], ["Se", "16e", 0.8614, 0.8614, 0.8614]], "relaxed_in": "r²SCAN", "before_relaxation": {"source": "a calculated one, made by putting other elements into a structure from the Materials Project or the Crystallography Open Database and relaxing it with the learned potential PET-OMat", "space_group": "F-43m", "cell": {"a": 10.631}, "sites": [["Ag", "4a", 0, 0, 0], ["Fe", "4c", 0.25, 0.25, 0.25], ["Cr", "16e", 0.6266, 0.6266, 0.6266], ["Se", "16e", 0.3834, 0.3834, 0.3834], ["Se", "16e", 0.8611, 0.8611, 0.8611]]}}, "notes_on_the_results": {"notes": ["Through its 4 Se, Ag shares corners with 12 Cr. Through its 4 Se, Fe shares corners with 12 Cr. Through its 6 Se, Cr shares edges with 6 Cr, and corners with 3 Ag and 3 Fe.", "The formation energy is relative to fcc Ag, ferromagnetic bcc Fe, antiferromagnetic bcc Cr and trigonal Se.", "The band gap runs from the top of the valence bands at Γ in the minority spin to the bottom of the conduction bands at Γ in the other. The least direct gap within one spin lies at X."]}, "run_times": {"relaxation_and_ground_state": ["The learned potential PET-OMat, first guess at the structure, which DFT may not use (14 atoms): 8 s on 4 vCPUs (AMD EPYC).", "r²SCAN single point, 3 runs (14 atoms, spin-polarised): from 14 s (3×3×3 k-mesh) to 1.8 min (7×7×7 k-mesh) on 4 vCPUs, summing to 2.7 min.", "r²SCAN single point (14 atoms, 6×6×6 k-mesh, spin-polarised, light settings): 26 s on 16 vCPUs (AMD EPYC).", "r²SCAN relaxation (14 atoms, 5×5×5 k-mesh, spin-polarised, 5 steps): 2.2 min on 4 vCPUs (AMD EPYC 9R45).", "r²SCAN single point, 5 runs: from 15 s (14 atoms, 6×6×6 k-mesh, light settings) to 2.6 min (28 atoms, 108 k-points, spin-polarised, light settings) on 4 vCPUs (Intel Xeon), summing to 5.1 min.", "r²SCAN single point, 5 runs (spin-polarised, light settings): from 12 s (14 atoms, 6×6×6 k-mesh) to 84 s (28 atoms, 108 k-points) on 16 vCPUs, summing to 3.1 min.", "r²SCAN single point (28 atoms, 108 k-points, spin-polarised, light settings): 5 s on one H100 GPU.", "r²SCAN relaxation (14 atoms, 4×4×4 k-mesh, spin-polarised, 5 steps): 42 s on 4 vCPUs (Intel Xeon 6975P-C).", "r²SCAN single point with band energies (14 atoms, 5×5×5 k-mesh, bands at 33 k-points, spin-polarised): 80 s on 4 vCPUs (Intel Xeon Platinum 8488C).", "r²SCAN single point with band energies (14 atoms, 5×5×5 k-mesh, bands at 11 k-points, spin-polarised): 10 s on 16 vCPUs (AMD EPYC).", "Together these used 1.8 vCPU-hours and 5 s of an H100."]}}